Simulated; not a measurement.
{"formula": "Sr13Ca3", "space_group": "Amm2", "property": "Bader charges", "method": {"name": "r²SCAN, with Bader's analysis of the density", "program": "our DFT code", "known_error": "In our tests on over 100 crystals, our DFT code's and VASP's mean charges of an element differed by 0.01 e in the median, and by about 0.3 e at most, in perchlorates, where our DFT code's match a calculation with all the electrons."}, "notes": ["Sites are numbered by element in the order of the structure's list, and are given only where an element's atoms differ by 0.05 e or more.", "A Bader charge is not an oxidation state: in a salt it's usually smaller, and in an alloy it also counts how the atoms share the space.", "Our own script averages the atoms' charges, and gives any maximum of the density on a bond between two like atoms of a non-metal or metalloid to those atoms.", "Electrons between the atoms, as in an electride, count as an atom's unless the density has a maximum there."], "caution": "The crystal's structure or ground state is in some doubt; see the notes after the results.", "values": {"mean_charges_e": {"Sr": 0.27, "Ca": -1.15}, "charges_of_unlike_sites_e": {"Sr1": 0.22, "Sr2": 0.19, "Sr3": 0.02, "Sr4": -0.08, "Sr5": 0.34, "Sr6": 0.45, "Sr7": 0.41, "Ca1": -0.98, "Ca2": -1.24}, "mean_basin_volumes_Å3": {"Sr": 49.2, "Ca": 75.8}}, "structure": {"cell": {"a": 11.911, "b": 12.068, "c": 12.062}, "sites": [["Sr", "2a", 0, 0, 0.0001], ["Sr", "2a", 0, 0, 0.4933], ["Sr", "2b", 0.5, 0, 0.0002], ["Sr", "4c", 0.254, 0, 0.7445], ["Sr", "4d", 0, 0.2468, 0.2466], ["Sr", "4e", 0.5, 0.2454, 0.2473], ["Sr", "8f", 0.253, 0.248, 0.4965], ["Ca", "2b", 0.5, 0, 0.493], ["Ca", "4c", 0.2527, 0, 0.2489]], "relaxed_in": "r²SCAN", "starting_structure": "a calculated one from the Alexandria database"}, "ground_state": {"method": "r²SCAN", "program": "our DFT code", "energy_above_hull_meV_per_atom": 16, "magnetic_order": "none", "kind_of_order_is_decided_in_this_method": false}, "notes_on_the_results": {"notes": ["The remaining notes are on the crystal's structure and ground state.", "The crystal's relaxation moved far from the starting structure.", "No moments are counted, by the atomic spheres and the net moment, but the run that gives the ground state's energy is spin-polarised, which the real crystal may not be. Its spin density's absolute value adds up to 0.48 μB per atom. Other results here may be for a state without spin. A rougher run with a net moment of 2 μB held in the primitive cell lay 7.1 meV per atom lower, so a state with moments probably lies lower."]}, "run_times": {"this_property": ["Our DFT code, r²SCAN single point with Bader charges (16 atoms, 108 k-points, spin-polarised): 7.7 min on 16 vCPUs (AMD EPYC)."]}}